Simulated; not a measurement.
{"formula": "KGaSnTe3", "space_group": "Cmcm", "property": "relaxed structure and formation energy", "method": {"name": "r²SCAN+rVV10", "program": "dft"}, "notes": ["A learned potential took the relaxation's first steps, and DFT finished it. No distortion of lower symmetry was looked for, except any that an order of spins or orbitals brings, so the crystal may be unstable against one.", "The values with spin–orbit coupling rest on a further run, with no atom moved. All the others leave it out.", "The hull is built from a list of measured and predicted phases of these elements, in the same method. Most of those were relaxed by a learned potential and then loosely by DFT, which in a few left the potential's cell as it was.", "The states at the Fermi level are averaged over about 0.1 eV.", "A label such as Te1 counts that element's sites, in the structure's order.", "The formation energy is relative to bcc K, α-Ga, grey Sn and trigonal Te.", "Our list of phases has no other structure of this formula, so none was compared."], "values": {"formation_energy_eV_per_atom": -0.621, "energy_above_hull_meV_per_atom": 33, "cohesive_energy_eV_per_atom": 3.11, "band_gap_eV": 0.0, "states_at_fermi_level_per_eV_per_atom": 0.05, "unenhanced_sommerfeld_coefficient_mJ_per_K2_per_mol_of_atoms": 0.13, "density_g_per_cm3": 5.06, "volume_Å3_per_atom": 33.41, "magnetic_order": "none", "formation_energy_with_spin_orbit_eV_per_atom": -0.611, "band_gap_with_spin_orbit_eV": 0.0, "states_at_fermi_level_with_spin_orbit_per_eV_per_atom": 0.06, "dimensions_of_bonding": 3, "is_polar": false, "nearest_neighbours_Å": {"Ga–Te": 2.6, "Sn–Te": 3.1, "K–Te": 3.57}, "neighbours": {"K": "8 Te (2 at 3.57, 4 at 3.60 and 2 at 4.06 Å) and 2 Ga at 3.90 Å [1 more Te at 4.85 Å]", "Ga": "4 Te (2 at 2.60 and 2 at 2.75 Å) [GaTe₄ tetrahedron, angles 107 to 115°]", "Sn": "6 Te (2 at 3.10 and 4 at 3.15 Å) [SnTe₆ octahedron]", "Te1": "2 Ga at 2.75 Å (107° apart), 2 Sn at 3.10 Å and 2 K at 3.57 Å", "Te2": "1 Ga at 2.60 Å, 2 Sn at 3.15 Å and 3 K (2 at 3.60 and 1 at 4.06 Å)"}, "shortest_distances_of_other_pairs_Å": {"Ga–Sn": 3.76}, "lowest_mixture_of_other_formulas": [{"formula": "KGaTe2", "space_group": "I4/mcm", "share_of_atoms": 0.667, "formation_energy_eV_per_atom": -0.839, "structure_is_by_analogy": true}, {"formula": "SnTe", "space_group": "Fm-3m", "share_of_atoms": 0.333, "formation_energy_eV_per_atom": -0.283, "structure_is_from": "the Materials Project"}], "energy_above_that_mixture_meV_per_atom": 33}, "structure": {"cell": {"a": 4.433, "b": 15.285, "c": 11.834}, "sites": [["K", "4c", 0, 0.2563, 0.25], ["Ga", "4c", 0, 0.5461, 0.25], ["Sn", "4a", 0, 0, 0], ["Te", "4c", 0, 0.9393, 0.25], ["Te", "8f", 0, 0.362, 0.5649]], "relaxed_in": "r²SCAN+rVV10", "before_relaxation": {"source": "a calculated one from the Open Quantum Materials Database", "space_group": "Cmcm", "cell": {"a": 4.48, "b": 15.891, "c": 12.034}, "sites": [["K", "4c", 0, 0.2553, 0.25], ["Ga", "4c", 0, 0.5451, 0.25], ["Sn", "4a", 0, 0, 0], ["Te", "4c", 0, 0.9404, 0.25], ["Te", "8f", 0, 0.3659, 0.5659]]}}, "notes_on_the_results": {"notes": ["Through its 4 Te, Ga shares edges with 4 Sn, and corners with 2 Ga (Ga–Te–Ga 107°). Through its 6 Te, Sn shares edges with 4 Ga and 2 Sn, and corners with 2 Sn (Sn–Te–Sn 145°). That count leaves out K.", "No moments survive from a start with parallel spins.", "It has no gap, as the valence and conduction bands overlap, by at least 0.43 eV.", "With spin–orbit coupling it has no gap, as the valence and conduction bands overlap by at least 0.44 eV. Without it there is none, as they overlap by at least 0.43 eV. The two overlaps come from different k-points, so a change in them needn't all be the coupling's."], "on_the_method": {"known_error": "On compounds with a large volume per atom in our tests, it missed measured formation enthalpies by 0.06 eV per atom and volumes by 1.7% on average. Its competing phases and elements may have used any of our builds. Put on one zero, their energies agreed within 0.13 meV per atom in nine of ten, but about one magnetic run in fifty ended in another state."}}, "run_times": {"relaxation_and_ground_state": ["The learned potential PET-MAD, first guess at the structure, which DFT may not use (12 atoms): 8 s on 4 vCPUs (Intel Xeon).", "r²SCAN+rVV10 single point, 2 runs (12 atoms): 24 s (96 k-points, light settings) and 37 s (24 k-points, spin-polarised) on 4 vCPUs (Intel Xeon).", "r²SCAN+rVV10 single point, 2 runs (12 atoms): 11 s (96 k-points, spin-polarised, light settings) and 14 s (288 k-points) on 16 vCPUs (Intel Xeon).", "r²SCAN+rVV10 relaxation (12 atoms, 96 k-points, 9 steps): 47 s on 16 vCPUs (Intel Xeon).", "r²SCAN+rVV10 single point with band energies, 4 runs (12 atoms, 108 k-points): from 10 s (bands at 15 k-points) to 29 s (bands at 140 k-points) on 16 vCPUs (Intel Xeon), summing to 72 s.", "r²SCAN+rVV10 single point with density of states (12 atoms, 81 k-points, 648-point k-mesh for the density of states): 11 s on 16 vCPUs (Intel Xeon).", "r²SCAN+rVV10+SOC single point with density of states (12 atoms, 81 k-points, 648-point k-mesh for the density of states): 72 s on 16 vCPUs (Intel Xeon).", "r²SCAN+rVV10+SOC single point with band energies (12 atoms, 81 k-points, bands at 11 k-points): 16 s on 16 vCPUs (Intel Xeon).", "Together these used 69 vCPU-minutes."]}}